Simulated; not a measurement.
{"formula": "SrCa7Mn6Ti2O22", "space_group": "P1", "property": "Bader charges", "method": {"name": "r²SCAN+U (U = 1.7 eV on Mn and 1.4 eV on Ti), with Bader's analysis of the density", "program": "our DFT code", "known_error": "In our tests on over 100 crystals, our DFT code's and VASP's mean charges of an element differed by 0.01 e in the median, and by about 0.3 e at most, in perchlorates, where our DFT code's match a calculation with all the electrons."}, "notes": ["Sites are numbered by element in the order of the structure's list, and are given only where an element's atoms differ by 0.05 e or more.", "A Bader charge is not an oxidation state: in a salt it's usually smaller, and in an alloy it also counts how the atoms share the space.", "Our own script averages the atoms' charges, and gives any maximum of the density on a bond between two like atoms of a non-metal or metalloid to those atoms.", "Electrons between the atoms, as in an electride, count as an atom's unless the density has a maximum there.", "The remaining notes are on the crystal's structure and ground state.", "r²SCAN+U can choose the wrong magnetic order, or give one to a crystal that really has none."], "caution": "The crystal's structure or ground state is in some doubt; see the notes after the results.", "values": {"mean_charges_e": {"Sr": 1.57, "Ca": 1.6, "Mn": 1.82, "Ti": 2.32, "O": -1.29}, "charges_of_unlike_sites_e": {"Mn1": 1.97, "Mn2": 1.7, "Mn3": 1.67, "Mn4": 1.69, "Mn5": 1.98, "Mn6": 1.93, "Ti1": 2.37, "Ti2": 2.26, "O1": -1.27, "O2": -1.33, "O3": -1.3, "O4": -1.29, "O5": -1.34, "O6": -1.28, "O7": -1.32, "O8": -1.3, "O9": -1.24, "O10": -1.3, "O11": -1.29, "O12": -1.33, "O13": -1.27, "O14": -1.3, "O15": -1.3, "O16": -1.28, "O17": -1.28, "O18": -1.27, "O19": -1.27, "O20": -1.27, "O21": -1.27, "O22": -1.24}, "mean_basin_volumes_Å3": {"Sr": 15.5, "Ca": 11.6, "Mn": 8.3, "Ti": 7.3, "O": 12.6}}, "structure": {"cell": {"a": 7.67, "b": 7.564, "c": 7.545, "alpha": 90.22, "beta": 90.22, "gamma": 90.34}, "sites": [["Sr", "1a", -0.0038, 0.0036, 0.0122], ["Ca", "1a", -0.0026, 0.4843, 0.9875], ["Ca", "1a", 0.5109, -0.0203, 1.0067], ["Ca", "1a", 0.5162, 0.4659, 1.0069], ["Ca", "1a", 0.4704, 0.0331, 0.4951], ["Ca", "1a", 0.4741, 0.5076, 0.4968], ["Ca", "1a", 0.9523, 0.015, 0.5098], ["Ca", "1a", 0.9673, 0.4998, 0.4898], ["Mn", "1a", 0.2281, 0.2504, 0.7441], ["Mn", "1a", 0.2415, 0.2524, 0.2477], ["Mn", "1a", 0.7292, 0.2488, 0.2515], ["Mn", "1a", 0.7298, 0.7413, 0.7511], ["Mn", "1a", 0.7425, 0.7435, 0.2507], ["Mn", "1a", 0.7364, 0.2474, 0.7463], ["Ti", "1a", 0.235, 0.7467, 0.2514], ["Ti", "1a", 0.2603, 0.743, 0.7579], ["O", "1a", 0.1936, 0.2073, 0.4926], ["O", "1a", 0.2749, 0.7751, 0.5027], ["O", "1a", 0.1851, 0.5042, 0.7093], ["O", "1a", 0.1888, 0.4965, 0.2763], ["O", "1a", 0.172, 0.7286, 0.9924], ["O", "1a", 0.2441, 0.2919, -0.0047], ["O", "1a", 0.2697, 0.0023, 0.2128], ["O", "1a", 0.2577, 0.9983, 0.7781], ["O", "1a", 0.4793, 0.7005, 0.8053], ["O", "1a", 0.4882, 0.7085, 0.2143], ["O", "1a", 0.4818, 0.282, 0.7144], ["O", "1a", 0.4865, 0.294, 0.2848], ["O", "1a", 0.7688, 0.7818, 0.9998], ["O", "1a", 0.7087, 0.991, 0.7112], ["O", "1a", 0.7107, 0.2149, 0.0001], ["O", "1a", 0.7063, -0.0048, 0.283], ["O", "1a", 0.7817, 0.2676, 0.4946], ["O", "1a", 0.7199, 0.6982, 0.5011], ["O", "1a", 0.7903, 0.4932, 0.2127], ["O", "1a", 0.7771, 0.4969, 0.7808], ["O", "1a", 0.9836, 0.7888, 0.2962], ["O", "1a", 0.983, 0.2146, 0.7722]], "relaxed_in": "r²SCAN+U (U = 1.7 eV on Mn and 1.4 eV on Ti)", "starting_structure": "a calculated one from the Materials Project"}, "ground_state": {"method": "r²SCAN+U", "program": "our DFT code", "energy_above_hull_meV_per_atom": 82, "magnetic_order": "ferrimagnetic"}, "notes_on_the_results": {"notes": ["The remaining notes are on the crystal's structure and ground state.", "The crystal's relaxation moved far from the starting structure.", "Against the structure on which the magnetic orders were first compared, the lowest one's relaxation shifts atoms by up to 0.08 Å.", "The crystal comes out as a metal with its U, which suits insulators: a U favours moments, and an order of charges or orbitals that would open a gap can be missed."]}, "run_times": {"this_property": ["Our DFT code, r²SCAN+U single point with Bader charges (38 atoms, 200 k-points, spin-polarised): 12 min on 16 vCPUs (Intel Xeon)."]}}